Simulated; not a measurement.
{"formula": "RaSrMgSb2", "space_group": "Cmc2_1", "property": "electric field gradients and quadrupole couplings", "method": {"name": "r²SCAN+rVV10", "program": "dft", "known_error": "In our tests on 74 crystals, 83 quadrupole couplings of various elements lay typically 10% from the measured ones, and within 25% four times in five, though small ones can be far off."}, "notes": ["The gradients are for atoms at rest. Vzz is the tensor's principal value of largest size. A coupling is the size of eQVzz/h, for the isotope's tabulated quadrupole moment Q (Stone, IAEA, INDC(NDS)-0833, 2021). A site's number counts its element's sites in the structure's order.", "Spin–orbit coupling is left out, which can move the gradients at and beside Sb. In our tests it moved some heavy elements' by next to nothing, and Bi's in Bi₂Se₃ by over half.", "We haven't compared a gradient at Ra with measurement, so the known error doesn't cover it.", "The remaining notes are on the crystal's structure and ground state.", "Nearly all the compounds of Ra from which the hull is built are copies of like elements' compounds, so a missing competing phase is likelier than usual.", "Without spin–orbit coupling, a narrow gap in r²SCAN+rVV10 of a compound of Sb, Te, Hg or Tl can be too wide as well as too narrow.", "With spin–orbit coupling a gap in r²SCAN+rVV10 is usually too narrow, so it needn't be nearer the real one than the gap without."], "caution": "Some of these results are doubtful; see the notes after them.", "values": {"sites": {"Ra": {"Vzz_1e21_V_per_m2": 12.9, "asymmetry": 0.63}, "Sr": {"Vzz_1e21_V_per_m2": 3.29, "asymmetry": 0.25, "isotope": "87Sr", "quadrupole_coupling_size_MHz": 24.2, "highest_NQR_line_MHz": 4.02}, "Mg": {"Vzz_1e21_V_per_m2": -0.74, "asymmetry": 0.93, "isotope": "25Mg", "quadrupole_coupling_size_MHz": 3.57, "highest_NQR_line_MHz": 0.954}, "Sb1": {"Vzz_1e21_V_per_m2": -8.93, "asymmetry": 0.03, "Vzz_axis": "at 82° to its shortest bond (to Mg)", "isotope": "121Sb", "quadrupole_coupling_size_MHz": 117, "highest_NQR_line_MHz": 35.2}, "Sb2": {"Vzz_1e21_V_per_m2": 10.2, "asymmetry": 0.63, "Vzz_axis": "at 40° to its shortest bond (to Mg)", "isotope": "121Sb", "quadrupole_coupling_size_MHz": 134, "highest_NQR_line_MHz": 37.6}}}, "structure": {"cell": {"a": 4.902, "b": 19.067, "c": 7.797}, "sites": [["Ra", "4a", 0, 0.2006, 0], ["Sr", "4a", 0, 0.0229, 0.2905], ["Mg", "4a", 0, 0.4087, 0.1302], ["Sb", "4a", 0, 0.1616, 0.5407], ["Sb", "4a", 0, 0.4421, 0.504]], "relaxed_in": "r²SCAN+rVV10", "starting_structure": "a guess, made by putting other elements into another crystal's structure, with its cell estimated from like compounds, by learned potentials and a fit to DFT's volumes"}, "ground_state": {"method": "r²SCAN+rVV10", "program": "dft", "energy_above_hull_meV_per_atom": 0, "magnetic_order": "none"}, "notes_on_the_results": {"notes": ["By Löwdin's projections, Sb1's p orbital along the axis of Vzz holds 1.45 electrons, and the two across it 1.42 each on average; Sb2's p orbital along the axis of Vzz holds 1.39 electrons, and the two across it 1.41 each on average. These counts move charge from anions to cations, so they compare only between sites with like neighbours, and to about 0.03 electron. In our tests an imbalance of under 0.2 electron followed the gradient poorly.", "Where the asymmetry is near 1, Vzz's sign and axis say little."]}, "run_times": {"this_property": ["r²SCAN+rVV10 single point with electric field gradients (10 atoms, 135 k-points): 64 s on 4 vCPUs (Intel Xeon).", "r²SCAN+rVV10 single point (10 atoms, 135 k-points): 83 s on 4 vCPUs (Intel Xeon).", "Together these used 9.8 vCPU-minutes."]}}